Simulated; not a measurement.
{"formula": "InAl11O17", "space_group": "P6_3/mmc", "property": "surface energy and band edges", "of": {"face": "(1 0 -1 0)", "termination": "In (out of InAl6O3), with half a plane of O at 0.80 Å, Al6O3 (out of InAl6O3) at 1.61 Å and 2 O at 1.71 Å beneath it as cut"}, "method": {"name": "r²SCAN on a slab, with HSE06 for the band edges that are marked so", "program": "dft", "known_error": "In our tests on ten faces, ionisation energies were on average 0.4 eV off in HSE06 and 0.8 in r²SCAN, and up to 1.1 and 1.7 too low (MgO), and seven faces' affinities 0.3 and 0.4 eV off on average, and up to 0.9 and 1.2; the surface energy is untested."}, "notes": ["The band edges are the crystal's own, and leave out the face's states in the gap.", "The cut isn't flat, but goes round some atoms.", "The cut breaks 12.5 Al–O (1.80 to 1.98 Å) and 4.7 In–O (2.91 to 3.23 Å) bonds per nm², for the two new faces together.", "The slab is bare and stoichiometric. A learned potential (PET-OMat) chose its cut and starting positions, from which r²SCAN relaxed it, with its middle held. A reconstruction may have been missed.", "The remaining notes are on the crystal's structure and ground state.", "The gap in r²SCAN is typically 20 to 30% too narrow, by our tests."], "structure": {"cell": {"a": 5.597, "c": 22.855}, "sites": [["In", "2c", "1/3", "2/3", 0.25], ["Al", "2a", 0, 0, 0], ["Al", "4f", "1/3", "2/3", 0.5247], ["Al", "4f", "1/3", "2/3", 0.6752], ["Al", "12k", 0.1673, 0.3346, 0.1053], ["O", "2d", "1/3", "2/3", 0.75], ["O", "4e", 0, 0, 0.1396], ["O", "4f", "1/3", "2/3", 0.0548], ["O", "12k", 0.157, 0.314, 0.5491], ["O", "12k", 0.4985, 0.997, 0.1436]], "relaxed_in": "r²SCAN", "starting_structure": "a calculated one from the Materials Project", "slab": {"atoms": 290, "thickness_A": 24.2, "surface_cell": {"a": 5.6, "b": 22.86, "gamma": 90.0}}}, "values": {"surface_energy_J_per_m2": 1.55, "ionisation_energy_eV": 5.59, "electron_affinity_eV": 1.54, "ionisation_energy_hse06_eV": 5.94, "electron_affinity_hse06_eV": 1.2, "gap_at_face_eV": 2.63, "filled_surface_states_above_valence_top_eV": 0.51, "empty_surface_states_below_conduction_bottom_eV": 0.92, "tensile_surface_stress_averaged_over_directions_N_per_m": 0.2, "outer_atoms_move_out_from_slab_middle_A": {"In": 0.25}}, "ground_state": {"method": "r²SCAN", "program": "dft", "energy_above_hull_meV_per_atom": 38, "magnetic_order": "none"}, "run_times": {"this_property": ["The learned potential PET-OMat, first guess at the structure, which DFT may not use (58 atoms): 18 s on 4 vCPUs (AMD EPYC).", "The learned potential PET-OMat, screening and relaxations of candidate slabs, 6 runs: from 9 s (at most 128 atoms) to 20 min (at most 200 atoms, 5 faces) on 16 vCPUs, summing to 51 min.", "r²SCAN single point, 17 runs: from 23 s (174 atoms, 3 k-points, cell with vacuum) to 27 min (290 atoms, 30 k-points, cell with vacuum) on 16 vCPUs (AMD EPYC), summing to 1.9 h.", "r²SCAN single point, 2 runs (58 atoms): 45 s (20 k-points) and 45 s (24 k-points) on 4 vCPUs.", "r²SCAN relaxation in a fixed cell, 7 runs (cell with vacuum): from 45 s (174 atoms, 3 k-points, 7 steps) to 17 min (290 atoms, 14 k-points, 8 steps) on 16 vCPUs (AMD EPYC), summing to 29 min.", "r²SCAN single point with band energies, 2 runs (cell with vacuum): 3.5 min (290 atoms, 4 k-points, bands at 13 k-points) and 5.3 min (232 atoms, 12 k-points, bands at 18 k-points) on 16 vCPUs (AMD EPYC).", "r²SCAN single point with band energies (58 atoms, 16 k-points, bands at 1 k-point): 16 s on 4 vCPUs (AMD EPYC).", "HSE06 single point with band energies (58 atoms, 16 k-points, bands at 1 k-point): 41 s on 16 vCPUs (AMD EPYC).", "HSE06 single point, 2 runs (cell with vacuum): 3.1 min (116 atoms, 6 k-points) and 3.2 min (174 atoms, 3 k-points) on 16 vCPUs (AMD EPYC).", "Together these used 57 vCPU-hours.", "These runs were for 5 cuts of its faces together."]}}